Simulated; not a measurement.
{"formula": "Ca4LaO(BO3)3", "space_group": "Cm", "property": "band gap", "method": {"name": "HSE06, without phonons or spin–orbit coupling, but for the values that name the coupling", "program": "dft"}, "values": {"band_gap_eV": 6.06, "gap_type": "direct", "valence_top_at": "Γ", "conduction_bottom_at": "Γ", "least_direct_gap_eV": 6.06, "band_gap_with_spin_orbit_eV": 6.06}, "structure": {"cell": {"a": 8.147, "b": 16.047, "c": 3.628, "beta": 101.41}, "sites": [["Ca", "4b", 0, 0.1144, 0], ["Ca", "4b", 0.1287, 0.3186, 0.3379], ["La", "2a", 0.3533, 0, 0.6652], ["B", "2a", 0.7411, 0, 0.3764], ["B", "4b", 0.3129, 0.1958, 0.7577], ["O", "2a", 0.1734, 0, 0.0819], ["O", "2a", 0.5682, 0, 0.279], ["O", "4b", 0.1601, 0.1688, 0.5587], ["O", "4b", 0.3221, 0.2706, 0.9453], ["O", "4b", 0.326, 0.4252, 0.4247], ["O", "4b", 0.4554, 0.1485, 0.7629]], "relaxed_in": "r²SCAN", "starting_structure": "a measured one from the Crystallography Open Database"}, "ground_state": {"method": "r²SCAN", "program": "dft", "energy_above_hull_meV_per_atom": 1, "band_gap_eV": 4.95, "magnetic_order": "none"}, "notes_on_the_results": {"notes": ["Spin–orbit coupling doesn't change the gap in r²SCAN on this structure, and so is taken not to change HSE06's."], "on_the_method": {"known_error": "In our tests on 19 crystals other than halides to which it gave over 6 eV, HSE06 missed the measured gap, mostly an edge of absorption, by 0.65 eV on average, and was usually too narrow."}}, "run_times": {"this_property": ["HSE06 single point (18 atoms, 24 k-points): 29 s on 16 vCPUs (AMD EPYC).", "r²SCAN+SOC single point with band energies (18 atoms, 48 k-points, with a search for the band edges): 2.3 min on 16 vCPUs (AMD EPYC).", "Together these used 44 vCPU-minutes.", "Of these, the runs added for a study of the band edges with spin–orbit coupling used 37 vCPU-minutes."]}}